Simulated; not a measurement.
{"material": "amorphous Zn₇₆Hf₂₄ oxide", "nominal_atomic_percent": {"Hf": 10.71, "O": 55.36, "Zn": 33.93}, "how_its_cells_were_made": "The learned potential PET-MAD-S 1.6 cooled 6 melts of about 102 atoms (starting temperature 3800 to 4300 K) at 84 to 95 K/ps, with its pressure corrected to DFT's, to 45% of their starting temperature, and then to 300 K in a few ps. VASP, in r²SCAN+rVV10 without spin, then relaxed each glass's atoms and volume at 0 K. Springs kept the hot anions from pairing. So fast a quench leaves more disorder than a real glass has, and the composition may really crystallise or unmix.", "cell": "Number 3 of 6. One cell's values scatter about the glass's.", "atoms_in_the_cell": {"Hf": 11, "O": 57, "Zn": 35}, "structure": {"method": "A learned potential's quench, last relaxed in r²SCAN+rVV10 by our DFT code.", "cubic_cell_side_angstrom": 10.912, "positions_angstrom": {"Hf": [[5.76, 1.23, 1.6], [5.83, 9.9, 4.01], [8.57, 2.12, 2.91], [8.85, 7.64, 9.37], [0.17, 7.26, 6.14], [6.13, 5.79, 8.65], [5.13, 4.99, 5.76], [1.38, 9.75, 10.65], [9.91, 10.68, 8.98], [6.59, 6.98, 0.86], [0.6, 3.79, 2.36]], "O": [[4.35, 2.58, 1.16], [1.79, 8.32, 6.31], [10.71, 2.1, 3.35], [0.81, 7.41, 4.04], [1.5, 10.13, 1.91], [9.57, 0.61, 7.1], [3.01, 0.6, 6.94], [5.98, 0.31, 5.71], [4.49, 10.69, 2.52], [7.46, 7.2, 7.98], [1.0, 2.31, 6.31], [9.95, 8.19, 7.51], [5.63, 0.94, 8.44], [3.43, 9.95, 10.7], [1.09, 10.51, 8.72], [6.01, 0.08, 0.1], [7.59, 9.16, 4.94], [4.51, 8.82, 4.88], [2.45, 4.96, 10.7], [2.5, 4.68, 2.56], [9.7, 3.31, 1.28], [5.44, 3.71, 4.07], [1.64, 2.19, 1.49], [4.35, 3.18, 6.42], [9.32, 8.42, 2.77], [5.37, 5.38, 1.57], [3.17, 2.03, 9.4], [8.01, 6.02, 2.11], [5.22, 7.08, 10.22], [9.17, 6.65, 5.2], [8.73, 1.43, 9.52], [6.08, 8.41, 2.4], [3.58, 6.12, 4.97], [0.03, 0.49, 10.77], [0.81, 5.63, 6.98], [9.12, 0.22, 1.94], [0.01, 5.65, 1.51], [6.29, 6.25, 4.44], [10.18, 6.05, 9.75], [7.86, 8.33, 0.12], [7.61, 5.87, 10.29], [3.48, 1.82, 3.95], [7.08, 2.79, 1.53], [0.19, 2.91, 9.03], [8.2, 9.69, 8.78], [10.31, 8.99, 10.31], [4.0, 9.02, 7.88], [3.39, 7.61, 2.15], [9.51, 3.99, 6.99], [0.33, 4.67, 4.15], [6.76, 4.78, 6.9], [8.97, 0.76, 4.6], [4.6, 6.18, 7.41], [5.64, 3.99, 9.43], [1.92, 7.86, 10.3], [6.78, 0.84, 3.29], [8.26, 3.64, 4.11]], "Zn": [[9.29, 2.44, 7.96], [10.78, 4.75, 8.47], [4.78, 10.66, 7.16], [4.68, 7.18, 3.65], [1.82, 8.51, 2.89], [9.06, 10.02, 3.68], [7.89, 0.21, 6.14], [1.64, 1.68, 8.24], [7.11, 0.24, 9.45], [2.67, 3.09, 10.9], [5.37, 1.99, 4.95], [3.45, 5.85, 1.15], [8.33, 4.84, 5.69], [9.1, 9.42, 1.03], [4.73, 2.73, 8.29], [2.75, 0.81, 2.47], [0.27, 4.05, 5.93], [4.34, 9.15, 1.32], [0.12, 0.74, 1.84], [3.73, 8.06, 9.51], [7.8, 7.33, 3.74], [10.17, 2.31, 10.63], [4.31, 0.49, 9.83], [3.7, 7.68, 6.4], [2.19, 9.84, 7.28], [10.56, 1.44, 5.36], [3.9, 3.48, 2.92], [6.85, 4.68, 3.07], [0.99, 6.22, 10.69], [10.21, 6.68, 2.99], [1.97, 5.77, 4.1], [5.81, 3.88, 0.38], [8.17, 7.98, 6.42], [9.14, 5.17, 0.58], [2.81, 2.05, 5.71]]}}, "density": {"method": "The volume that VASP's r²SCAN+rVV10 gave after the learned potential's quench.", "known_error": "It was 4% from the measured density (root mean square) in 45 oxide glasses and dense films.", "g_per_cm3": 6.6}, "thermal_conductivity": {"method": "Calculated by the harmonic theory of Allen and Feldman, in r²SCAN+rVV10 without spin, by our plane-wave PAW DFT code. That relaxed the cell's atoms again at its volume, to 0.003 eV/Å, and found its force constants by perturbation theory, at 500 eV and Γ. They were interpolated to 4×4×4 wavevectors, with the long-ranged forces of the Born charges. A mode's diffusivity sums its couplings to the others by the heat flux, and we gave that sum's delta function a Gaussian's standard deviation of 0.89 meV, which is four spacings of the lower half of the modes. The modes have Bose–Einstein statistics, and the structure is frozen at every temperature. Anharmonicity, the long free paths of sound waves, any electrons' heat and a film's interfaces are left out.", "known_error": "It usually reads low, and it failed its check on films. For about 55 bulk oxide glasses at room temperature, it gave a median 0.8 of the measured value, and 0.65 to 1.1 for eight in ten. About a quarter of those were measured as diffusivities, which we multiplied by our own heat capacities. For 19 oxide and nitride films the median was 0.8 too, but that range was 0.5 to 1.6, and it predicted the changes between one laboratory's films no better than assuming none. In–Zn and In–Ga–Zn oxides read 0.45 to 0.75, and no oxide of Hf or Zr could be checked. Other temperatures are nearly unchecked, and the cold values can be much lower still, as Si₃N₄'s was at 100 K.", "at_300_k_w_per_m_k": 0.725, "along_x_y_and_z_at_300_k_w_per_m_k": [0.679, 0.742, 0.755], "by_temperature_w_per_m_k": {"100 K": 0.412, "150 K": 0.538, "200 K": 0.625, "250 K": 0.684, "300 K": 0.725, "400 K": 0.774, "500 K": 0.801, "600 K": 0.816}}, "dielectric_response": {"method": "Perturbation theory in r²SCAN+rVV10 by our DFT code, on a shifted 2×2×2 mesh, with the ions' part from the harmonic modes at Γ. One soft mode can dominate that part in a cell.", "known_error": "These weren't themselves checked against measurements. In 356 oxide cells both constants were a median 2% above those of a method in VASP, whose static constant erred by about 25% against measured oxides. That one was 1.6 to 1.8 times too high for five of nine films with much La or Zr, and only 0.4 to 0.6 of the four highest measured constants, those of Nb₂O₅, SrTa₂O₆, LaLuO₃ and a bismuth borate.", "electronic_dielectric_constant": 4.04, "static_dielectric_constant": 13.6, "mean_born_charges_e": {"Hf": 4.67, "O": -2.19, "Zn": 2.1}}, "run_times": ["r²SCAN+rVV10 relaxation, perturbation theory with a field and Allen–Feldman sums in our DFT code (103 atoms): 816 s on 16 vCPUs (AMD EPYC)."]}